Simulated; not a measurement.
{"formula": "Ca2Ga3Si", "space_group": "Pmm2", "property": "relaxed structure and formation energy", "method": {"name": "r²SCAN", "program": "dft", "known_error": "On alloys and other crystals with few anions or none in our tests, it missed measured formation enthalpies by 0.05 eV per atom and volumes by 1.5% on average. Its competing phases and elements may have used one too. Put on one zero, their energies agreed within 0.13 meV per atom in nine of ten, but about one magnetic run in fifty ended in another state."}, "notes": ["A learned potential took the relaxation's first steps, and DFT finished it. No distortion of lower symmetry was looked for, except any that an order of spins or orbitals brings, so the crystal may be unstable against one.", "The hull is built from a list of measured and predicted phases of these elements, in the same method. Most of those were relaxed by a learned potential and then loosely by DFT, which in a few left the potential's cell as it was.", "The states at the Fermi level are averaged over about 0.1 eV.", "A label such as Ca1 counts that element's sites, in the structure's order.", "The formation energy is relative to fcc Ca, α-Ga and diamond Si.", "Our list of phases has no other structure of this formula, so none was compared."], "structure": {"cell": {"a": 4.17, "b": 4.427, "c": 7.211}, "sites": [["Ca", "1a", 0, 0, 0], ["Ca", "1c", 0.5, 0, 0.4946], ["Ga", "1b", 0, 0.5, 0.3318], ["Ga", "1b", 0, 0.5, 0.6665], ["Ga", "1d", 0.5, 0.5, 0.8302], ["Si", "1d", 0.5, 0.5, 0.1612]], "relaxed_in": "r²SCAN", "before_relaxation": {"source": "a calculated one from the Alexandria database", "space_group": "Pmm2", "cell": {"a": 4.229, "b": 4.407, "c": 7.265}, "sites": [["Ca", "1a", 0, 0, 0], ["Ca", "1c", 0.5, 0, 0.491], ["Ga", "1b", 0, 0.5, 0.3288], ["Ga", "1b", 0, 0.5, 0.6657], ["Ga", "1d", 0.5, 0.5, 0.8292], ["Si", "1d", 0.5, 0.5, 0.1605]]}}, "values": {"formation_energy_eV_per_atom": -0.576, "energy_above_hull_meV_per_atom": 1, "cohesive_energy_eV_per_atom": 3.47, "band_gap_eV": 0.0, "states_at_fermi_level_per_eV_per_atom": 0.25, "unenhanced_sommerfeld_coefficient_mJ_per_K2_per_mol_of_atoms": 0.59, "density_g_per_cm3": 3.96, "volume_Å3_per_atom": 22.19, "magnetic_order": "none", "dimensions_of_bonding": 3, "is_polar": true, "nearest_neighbours_Å": {"Ga–Si": 2.39, "Ga–Ga": 2.4, "Ca–Ga": 3.26, "Ca–Si": 3.26}, "neighbours": {"Ca1": "4 Si at 3.26 Å and 8 Ga (2 at 3.26, 2 at 3.27 and 4 at 3.28 Å)", "Ca2": "10 Ga (4 at 3.26 and 6 at 3.28 Å) and 2 Si at 3.27 Å", "Ga1": "1 Ga at 2.41 Å, 2 Si at 2.42 Å and 6 Ca at 3.26 Å", "Ga2": "3 Ga (2 at 2.40 and 1 at 2.41 Å) and 6 Ca (2 at 3.27 and 4 at 3.28 Å)", "Ga3": "1 Si at 2.39 Å, 2 Ga at 2.40 Å and 6 Ca at 3.28 Å", "Si": "3 Ga (1 at 2.39 and 2 at 2.42 Å) and 6 Ca (4 at 3.26 and 2 at 3.27 Å)"}, "lowest_mixture_of_other_formulas": [{"formula": "Ca3Ga4Si2", "space_group": "C2/m", "share_of_atoms": 0.75, "formation_energy_eV_per_atom": -0.568, "structure_is_from": "Alexandria"}, {"formula": "CaGa2", "space_group": "P6_3/mmc", "share_of_atoms": 0.25, "formation_energy_eV_per_atom": -0.601, "structure_is_from": "the Materials Project"}], "energy_above_that_mixture_meV_per_atom": 1}, "notes_on_the_results": {"notes": ["The relaxed crystal is itself among the listed phases, one from Alexandria.", "No moments survive from a start with parallel spins."]}, "run_times": {"relaxation_and_ground_state": ["The learned potential PET-MAD, first guess at the structure, which DFT may not use (6 atoms): 11 s on 4 vCPUs (AMD EPYC).", "r²SCAN single point, 4 runs (6 atoms): from 11 s (252 k-points, light settings) to 23 s (640 k-points) on 4 vCPUs (AMD EPYC), summing to 65 s.", "r²SCAN relaxation (6 atoms, 280 k-points, 5 steps): 22 s on 4 vCPUs (AMD EPYC).", "r²SCAN single point with band energies (6 atoms, 336 k-points, bands at 294 k-points): 10 s on 16 vCPUs (AMD EPYC).", "Together these used 9.2 vCPU-minutes."]}}